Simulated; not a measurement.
{"property": "capture of carriers at a defect's level", "host": "β-Ga₂O₃", "formula": "Ga2O3", "space_group": "C2/m", "defect": "Be on a site of Ga next to C on a site of O", "symbol": "Be_Ga–C_O", "level": "(+1/0)", "lies_on": "site 1 of Ga's 2 kinds (4 O at a mean 1.84 Å in the crystal) and site 3 of O's 3 kinds (3 Ga at a mean 1.87 Å in the crystal)", "method": "Every value is calculated by DFT, and not measured, in our plane-wave PAW DFT code. Each is under its method's name: the screened hybrid HSE06; DD-r²SCAN, which is r²SCAN with a share of 1/ε∞ = 0.265 of unscreened exact exchange; the middle-range hybrid HISS; or plain r²SCAN, whose gap is too narrow. The cell has 170 sites, on r²SCAN's lattice, with one mean-value k-point and smooth cutoffs centred on 510 eV (HSE06 and HISS) and 540 eV (DD-r²SCAN and r²SCAN). Each charge's start came from a search of many sites, shapes and spins in r²SCAN and HSE06, on an earlier build. HSE06 relaxed those starts. To find two states that a downhill path joins, one charge's structure is then given the other charge and relaxed. Each method relaxed both states at those spins, and followed each along the line through the minima, with closed shells kept unpolarised. Lower electronic states were searched for at both minima's structures, and not at the other points. The points take a looser SCF tolerance than the default, which moved a test's energy by under 0.2 meV. Where the carrier leaves its orbital on the defect, the difference of the two curves is extended as a straight line. Levels have Kumagai and Oba's correction (Phys. Rev. B 89, 195205), and count from that method's own band edges. The ions beyond the cell are added, as a second vibration that a point charge displaces, to the relaxation energies, Huang–Rhys factors, light, barriers and cross-sections. Cross-sections follow Alkauskas, Yan and Van de Walle (Phys. Rev. B 90, 075202), on each method's anharmonic curves. All take HSE06's electron–phonon coupling with the bands within 26 meV of the edge, uncorrected for the cell's charge, and a point charge's Sommerfeld factor at HSE06's harmonic mean mass. That analysis is by our own code. There is no spin–orbit coupling, dispersion term, vibrational entropy or narrowing of the gap by vibrations.", "lab_check": {"result": "This kind missed most of the marks that were set before it was compared with measurements. Only its levels passed. The figures are HSE06's, mostly for Si, Ge and GaN, and no gate oxide or silicon nitride was checked.", "levels": "Passed in HSE06 and DD-r²SCAN, and missed in the other two. 55 of 57 were found, and missed by 0.13 eV on average (10% of the gap), and by up to 0.67. DD-r²SCAN's missed by 0.13, HISS's by 0.18 and r²SCAN's by 0.28. Differences within a host missed by 0.14 eV, which is 90% of their mean size, though those over 0.2 eV had the right sign in 93% of pairs. The only three in oxides (Ga₂O₃ and ZnO) were all about 0.4 eV too shallow (34 to 71% of their depth). HSE06's gaps of GaN and AlN are 8% too narrow, and the other hybrids' 5 to 16% too wide. Oxides' gaps may be further off.", "relaxation_energies": "Missed. 20 were too large by 0.17 eV on average (53% of the measured mean), as an offset and not a factor, and the other hybrids' were larger still. In GaN about 0.07 eV of that comes from how the measured ones are defined. Changes within a host were good to 28%, and those over 0.1 eV had the right sign in 96% of pairs. Ten phonon energies were 37% too low, largely as they leave out the ions beyond the cell.", "light": "Missed. All 16 energies were too low, by 0.45 eV on average (17%; DD-r²SCAN's missed by 12% and HISS's by 11%) and by up to 1.3 in ZnO, though changes over 0.2 eV within a host all had the right sign. Ten widths in GaN were within 11% on average, but their order was unreliable.", "cross_sections": "Missed badly. 30 of 44 got a value. The 16 that release under three times their relaxation energy were off by a median factor of 10, and by up to 10⁵. The other 14 were off by a median factor of about 6,000, and by up to 10¹⁰ or more, nearly all too low, as were all 7 at attractive centres.", "barriers": "Missed. The cross-sections' own had a value for only 11, which missed by 0.02 eV on average, or as much as their size. Of the 16 classical barriers on the curves, 8 were under 0.1 eV, and the rest were 0.12 to 2.3 eV. So a high barrier or a small cross-section here doesn't show that the real capture is slow."}, "known_error": "A random sample, of 69 levels of 25 defects, was repeated in HSE06 in a cell about twice as large, at one k-point. In gaps over 2 eV the levels moved by 0.3% of the gap on average, the relaxation energies by 1.5% of their mean and the barriers by 5% of theirs. In narrower gaps those were 1.3%, 7% and 27%, the last mostly in a few cases. Cross-sections typically moved under twofold, but at worst by over 10⁵ (in Ge). By the later, fuller set of those repeats, about one in nine distances between the minima, and one in seven Huang–Rhys factors, moved by 10% or more. Searching 26 crossings in all coordinates changed their barriers by about 20% of their mean, and lowered 5 by over 0.1 eV. In a small cell, VASP's HSE06 repeated 172 sums of the two relaxation energies to 0.3% of their mean in the wider gaps, and to 0.5% in the narrower. In one more it ended in another electronic state, and was 55% higher. A barrier that rests on an extended curve is rough. Searching 61 defects again, with three times the random moves, found a lower state at 7 of their 183 stable charges (4%).", "definitions": "Q is the mass-weighted distance along the straight line from the higher charge's minimum (x = 0) to the lower's (x = 1). A charge's relaxation energy is its energy at the other's structure above its own minimum. Its phonon energy is from the cell's curvature along Q about that minimum, and its Huang–Rhys factor counts the phonons in its relaxation. A barrier on the curves is the least classical energy at which the two states meet, with the carrier at its band's edge. Tunnelling or a crossing off the line can make a real activation energy far lower, and a repulsive centre's field adds to it. Marcus's is (released − λ)²/4λ, for the mean relaxation energy λ, where the two are within twofold. A capture is inverted if it releases more than the final charge's relaxation energy. Light's energies are vertical ones, between the level and that band's edge. They're given where they lie in the gap and both charges keep the carrier on the defect, and don't show that it glows. A width is at half height, for a Gaussian. It takes one vibration along the line for all those in the cell, and so is narrower than they would give wherever soft and stiff ones both take part. A cross-section is for direct capture by many phonons alone, into one final structure, and is the coefficient over √(3kT/m), with the density-of-states mass. It leaves out capture through excited or hydrogen-like states, other vibrations, Auger capture and light, so a real one can be far larger. The carrier is taken to be in its band, though many oxides trap holes by themselves. A host's atom between the sites, with an empty site beside it, has sometimes just swung aside by about 1 Å, with its bonds whole. A small v is a vacancy.", "notes_with_values_in_HSE06_unless_they_name_another_method": ["In this host HSE06 traps a hole with no defect, about 0.24 eV from its band's edge. So a defect binds one only by as much as its level is deeper than that.", "Some of these results are doubtful; see the notes after them."], "band_gap_eV": {"HSE06": 4.21, "DD-r²SCAN": 5.54, "HISS": 5.39, "r²SCAN": 3.02}, "level_above_valence_band_eV": {"HSE06": 2.94, "DD-r²SCAN": 3.44, "HISS": 3.52, "r²SCAN": 1.85}, "distance_between_the_minima_u½Å": {"HSE06": 5.95, "DD-r²SCAN": 5.76, "HISS": 5.76, "r²SCAN": 5.92}, "longest_move_of_an_atom_Å": {"HSE06": 0.83, "DD-r²SCAN": 0.8, "HISS": 0.79, "r²SCAN": 0.83}, "part_of_each_relaxation_energy_from_ions_beyond_the_cell_eV": 0.3, "states": [{"charge": 1, "net_spin_μB": 0, "structure_in_HSE06": "One C lies between the sites, with 2 O at 1.48 to 1.49 Å and 2 Ga at 1.96 to 2.02 Å. One Be lies 0.44 Å from a 4-fold site of Ga, with 3 O at 1.57 to 1.63 Å. A 3-fold site of O is empty, 1.33 Å from the C and 2.28 Å from the Be. Those two atoms are 3.36 Å apart.", "relaxation_energy_eV": {"HSE06": 2.09, "DD-r²SCAN": 2.05, "HISS": 2.17, "r²SCAN": 1.76}, "phonon_energy_meV": {"HSE06": 56, "DD-r²SCAN": 56, "HISS": 60, "r²SCAN": 51}, "Huang_Rhys_factor": {"HSE06": 36.0, "DD-r²SCAN": 35.0, "HISS": 35.0, "r²SCAN": 32.0}}, {"charge": 0, "net_spin_μB": 1, "structure_in_HSE06": "One C lies 0.71 Å from a 3-fold site of O, with 1 O at 1.47 Å and 2 Ga at 1.96 to 1.99 Å. One Be lies on a 4-fold site of Ga, with 3 O at 1.60 to 1.67 Å. Those two atoms are 2.35 Å apart.", "relaxation_is_a_rough_one_from_an_extended_curve_in": "HSE06, DD-r²SCAN, HISS and r²SCAN", "relaxation_energy_eV": {"HSE06": 4.19, "DD-r²SCAN": 4.69, "HISS": 4.87, "r²SCAN": 4.0}, "phonon_energy_meV": {"HSE06": 38, "DD-r²SCAN": 39, "HISS": 40, "r²SCAN": 37}, "Huang_Rhys_factor": {"HSE06": 110.0, "DD-r²SCAN": 120.0, "HISS": 120.0, "r²SCAN": 100.0}}], "electron_capture": {"reaction": "Be_Ga–C_O(+1) + e⁻ → Be_Ga–C_O(0)", "centre": "attractive", "energy_released_eV": {"HSE06": 1.27, "DD-r²SCAN": 2.1, "HISS": 1.87, "r²SCAN": 1.17}, "barrier_rests_on_an_extended_curve_in": "HSE06", "absorbed_light_that_frees_the_carrier_eV": {"HSE06": 3.35, "DD-r²SCAN": 4.15, "HISS": 4.04, "r²SCAN": 2.93}, "doubts_on_the_cross_section": "An attractive centre often captures much faster through its hydrogen-like states.", "direct_multiphonon_cross_section_at_300_K_cm²": {"HSE06": "under 1e-24", "DD-r²SCAN": 1.4e-22, "HISS": "under 1e-24", "r²SCAN": 1.3e-24}, "in_HSE06": {"coupling_eV_per_u½Å": 0.008, "coupling_taken_at": "Be_Ga–C_O(0)", "Sommerfeld_factor_at_300_K": 7.7}}, "hole_capture": {"reaction": "Be_Ga–C_O(0) + h⁺ → Be_Ga–C_O(+1)", "centre": "neutral", "energy_released_eV": {"HSE06": 2.94, "DD-r²SCAN": 3.44, "HISS": 3.52, "r²SCAN": 1.85}, "barrier_on_the_curves_eV": {"r²SCAN": 0.0}, "emitted_light_eV": {"HSE06": 0.85, "DD-r²SCAN": 1.39, "HISS": 1.35, "r²SCAN": 0.09}, "its_width_at_0_K_eV": {"HSE06": 0.44, "DD-r²SCAN": 0.45, "HISS": 0.46}, "doubts_on_the_cross_section": "In HSE06 the curves cross close to the minimum at which the coupling was taken, where a coupling that is linear in the move vanishes, so the cross-section may be off tenfold or more, mostly by being too small.", "direct_multiphonon_cross_section_at_300_K_cm²": {"HSE06": 2.4e-18, "DD-r²SCAN": 8.9e-22, "HISS": 2.4e-21}, "its_range_among_the_hybrids_in_decades": 3.4, "in_HSE06": {"coupling_eV_per_u½Å": 0.036, "coupling_taken_at": "Be_Ga–C_O(0)", "Sommerfeld_factor_at_300_K": 1.0, "coefficient_at_300_K_cm³_per_s": 1.4e-11, "cross_section_cm²": {"150 K": 1.3e-18, "450 K": 5.5e-18}, "its_activation_energy_near_300_K_eV": 0.04}}, "agreement_between_methods": {"the_level_lies": {"in the gap's upper half": "HSE06, DD-r²SCAN, HISS and r²SCAN"}, "the_lower_barrier_on_the_curves_is": {"the hole's": "HSE06 and r²SCAN", "the electron's": "DD-r²SCAN and HISS"}, "the_electron's_capture_is": {"not inverted": "HSE06, DD-r²SCAN, HISS and r²SCAN"}, "the_hole's_capture_is": {"inverted": "HSE06, DD-r²SCAN, HISS and r²SCAN"}, "range_of_λ_among_the_hybrids_as_percent_of_its_mean": 11}, "atoms_in_HSE06": {"orbital_that_takes_the_carrier": "By Löwdin's projections at x = 0.43 and one k-point, which can make like atoms differ, it has 57% on C1 (mostly p) and 16% on O2 (mostly p), and 1% on the half of the atoms that is furthest from the defect.", "bonds_and_near_distances_that_change_most_Å_from_+1_to_0": ["O2–C1 1.495 → 2.675", "Ga6–O2 2.461 → 1.942", "O2–Ga2 2.451 → 2.278", "Ga5–O1 2.384 → 2.232", "Ga2–O6 1.834 → 1.920", "O2–Ga4 2.093 → 2.011"], "columns": "atom | place at x = 0, in Å from the defect's middle | move to x = 1, in Å | moments at x = 0 and 1, in μB | Bader charges likewise", "nearest_atoms": ["C1 | -0.75 -1.04 -0.83 | 0.49 0.56 0.35 | 0.00 0.60 | 0.11 -0.44", "Be1 | 1.00 1.46 0.58 | -0.11 -0.15 -0.05 | 0.00 0.07 | 1.75 1.75", "O1 | -0.07 -0.50 -2.02 | 0.16 0.07 0.12 | 0.00 0.07 | -1.23 -1.24", "O2 | -1.64 -2.06 -1.46 | -0.45 -0.02 -0.11 | 0.00 0.03 | -1.21 -1.34", "O3 | 1.13 1.12 2.11 | 0.00 -0.03 0.00 | 0.00 0.01 | -1.49 -1.48", "O4 | -0.14 2.52 0.26 | -0.02 -0.03 -0.01 | 0.00 0.02 | -1.47 -1.46", "O5 | 1.99 1.08 -0.64 | 0.04 0.03 -0.02 | 0.00 0.03 | -1.48 -1.46", "Ga1 | 0.60 -1.96 0.36 | 0.15 0.09 0.10 | 0.00 0.05 | 1.78 1.80", "Ga2 | -2.31 -0.27 0.07 | 0.10 -0.10 -0.15 | 0.00 0.03 | 1.84 1.87", "Ga3 | -0.55 -2.12 -3.00 | -0.19 0.09 0.22 | 0.00 0.02 | 1.97 1.96", "Ga4 | -2.13 -3.52 -0.04 | -0.03 0.06 -0.07 | 0.00 0.00 | 2.05 2.05", "O6 | -2.54 1.21 1.13 | -0.01 -0.08 -0.06 | 0.00 0.00 | -1.33 -1.34", "Ga5 | 2.32 -0.43 -2.04 | 0.01 0.01 -0.01 | 0.00 0.01 | 2.02 2.02", "Ga6 | -3.98 -1.93 -2.19 | 0.07 -0.04 -0.03 | 0.00 0.00 | 2.03 2.05"]}, "curves_in_HSE06": {"columns": "x | Q in u½Å | the cell's energy in eV above its own minimum, of Be_Ga–C_O(+1) | of Be_Ga–C_O(0). Brackets mark a point that the curve leaves out, as one charge's electrons are changing their state there or before it, and a dash one that wasn't obtained.", "points": ["-0.32 | -1.93 | 2.677 | (4.326)", "-0.26 | -1.55 | 1.455 | (3.108)", "-0.19 | -1.12 | 0.621 | (2.277)", "-0.15 | -0.88 | 0.345 | (2.003)", "0.00 | 0.00 | 0.000 | (1.663)", "0.14 | 0.85 | 0.157 | (1.824)", "0.29 | 1.70 | 0.450 | (2.116)", "0.43 | 2.55 | 0.738 | 1.621", "0.57 | 3.40 | 0.986 | 0.953", "0.71 | 4.25 | 1.212 | 0.442", "0.86 | 5.10 | 1.461 | 0.115", "1.00 | 5.95 | 1.789 | 0.000", "1.16 | 6.89 | 2.318 | 0.159", "1.31 | 7.76 | 3.031 | 0.622", "1.45 | 8.61 | (3.970) | 1.431", "1.59 | 9.44 | (5.173) | 2.643"]}, "host_crystal": {"primitive_cell_Å": ["0.0000 3.0398 0.0000", "-1.3888 0.0000 5.6410", "6.1283 -1.5199 0.0022"], "supercell_matrix": [[-2, -2, -1], [-4, 1, 0], [1, -1, -2]], "nearest_image_Å": 12.6, "means_over_directions_in_r²SCAN": {"optical_permittivity": 3.78, "static_permittivity": 11.0, "mean_longitudinal_optical_phonon_meV": 80}, "masses_of_one_band_and_valley_in_HSE06": {"electron": {"density_of_states": 0.27, "harmonic_mean": 0.27}, "hole": {"density_of_states": 3.7, "harmonic_mean": 3.6}}}, "notes_on_the_results": {"notes_with_values_in_HSE06_unless_they_name_another_method": ["This Be_Ga–C_O(+1) lies 0.37 eV above the lowest that was found at that charge, and so is metastable. The level between the two charges' lowest states is at 3.31 eV from the valence band's edge.", "In Be_Ga–C_O(+1), C has left its site.", "At the other charge's structure Be_Ga–C_O(+1) has a lower electronic state than the one whose values are given: by 0.07 eV in HSE06 (net spin 0 μB), 0.16 eV in DD-r²SCAN (net spin 0 μB), 0.08 eV in HISS (net spin 0 μB) and 0.11 eV in r²SCAN (net spin 0 μB).", "Be_Ga–C_O(0) is never the lowest charge (a negative U), by at least 0.11 eV: +1 and -1 are equal at 3.20 eV from the valence band's edge.", "In HSE06, DD-r²SCAN, HISS and r²SCAN an atom moves by over 0.6 Å, so one straight vibration describes the change only roughly."]}, "run_times": ["HSE06 relaxation and search for lower electronic states in our DFT code, 4 runs (170 atoms): 25 to 45 s each on one H100.", "HSE06 in our DFT code: both charges' relaxations, the points of both curves, and the searches for lower electronic states (170 atoms): 261 s on one H100.", "HSE06 relaxation of the perfect supercell, and band edges in the primitive cell, in our DFT code (170 atoms): 19 s on one H200.", "HSE06 electron–phonon couplings with the band edges in our DFT code (170 atoms): 121 s on one H100.", "DD-r²SCAN in our DFT code: both charges' relaxations, the points of both curves, and the searches for lower electronic states (170 atoms): 317 s on one H100.", "DD-r²SCAN relaxation of the perfect supercell, and band edges in the primitive cell, in our DFT code (170 atoms): 17 s on one H200.", "HISS in our DFT code: both charges' relaxations, the points of both curves, and the searches for lower electronic states (170 atoms): 357 s on one H100.", "HISS relaxation of the perfect supercell, and band edges in the primitive cell, in our DFT code (170 atoms): 51 s on one H200.", "r²SCAN in our DFT code: both charges' relaxations, the points of both curves, and the searches for lower electronic states (170 atoms): 1,442 s on 32 vCPUs (AMD EPYC 9755).", "r²SCAN relaxation of the perfect supercell, and band edges in the primitive cell, in our DFT code (170 atoms): 20 s on 32 vCPUs (AMD EPYC)."]}